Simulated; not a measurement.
{"series": "the step X• + H₂ → X–H + H (X is the site's own atom), at the dangling bonds in a stack of SiO₂ on strained Si₀.₅Ge₀.₅(001)", "what_changes": "the site", "about": "These values are gathered from the members' own records, and the series may have further members that aren't given here. A pair of members is compared in the methods that have both. The methods disagree on it if two put it in opposite orders, each by more than any stated margin, and it's otherwise too close to tell if one is within that margin. Signs are counted likewise. A percentage is null where the mean size is within the margin. Agreement between methods doesn't show that they're right.", "quantities": [{"quantity": "the barrier from the start, in eV", "methods_and_checks": ["Plane-wave PAW DFT, with waves that fade out about a cutoff of 510 eV and end at 561, the one k-point (¼, ¼, ¼) and 0.01 eV of Gaussian smearing. A learned potential proposed each route, and r²SCAN and HSE06 each relaxed its ends and its elastic band, unless a member's note says otherwise. The other hybrids are single points on HSE06's path, and the other functionals on r²SCAN's. Each member has its own lowest route, so the partner atoms can differ, as well as what the series changes. A route has a start and an end. Each is this route's own local minimum, with the reactants or the products side by side, and their lowest form can lie well under it. A site alone was relaxed once from the clean stack's structure, with no search for lower forms. Against 10 measured activation energies of H₂'s reaction with dangling bonds and of the H's loss, with zero-point terms, HSE06 was 0.35 eV off on average (16% of their size). That missed our marks, but beat predicting no change between like cases. The others' mean misses were: HISS 0.36 eV (17%), r²SCAN 0.39 eV (18%). At the Si and Ge of a channel, its barriers counted from H₂ in the gas were on average 0.33 eV too low (21%), and its energies to free an H atom 0.48 eV too high (18%). Some of the measured barriers count from H₂ dissolved in the oxide, which could move that first error by 0.1 eV (6%) either way. Those are all in Si, SiGe, SiC or SiO₂, and no other material's, passivant's or step's energy was checked. On SiO₂ on strained Si₀.₅Ge₀.₅(001): The disorder of so small a cell leaves a built-in field of about 0.5 V/nm in the film, in HSE06, which shifts its levels with depth."], "members": [{"member": "a dangling bond on Si, backed by one Ge, one O and one Si, at H111, 0.7 Å into the Si₀.₅Ge₀.₅ from interface 2, strained Si₀.₅Ge₀.₅(001) under SiO₂", "note": "In HSE06 and r²SCAN the H that is given off ends bonded to Si12, and not as a free atom.", "HSE06": 0.45, "HISS": 0.61, "LC-ωPBE": 0.76, "r²SCAN": 0.4, "r²SCAN+rVV10": 0.4, "RPBE": 0.33}, {"member": "a dangling bond on Si, backed by three O, at H113, 3.6 Å into the amorphous SiO₂ from interface 2, strained Si₀.₅Ge₀.₅(001) under SiO₂", "HSE06": 0.46, "HISS": 0.48, "LC-ωPBE": 0.52, "r²SCAN": 0.46, "r²SCAN+rVV10": 0.47, "RPBE": 0.55}, {"member": "a dangling bond on Si, backed by two Si and one Ge (a centre of the Pb family), at H106, 0.9 Å into the Si₀.₅Ge₀.₅ from interface 1, strained Si₀.₅Ge₀.₅(001) under SiO₂", "note": "In HSE06 and r²SCAN the H that is given off ends bonded to Ge93, and not as a free atom. In r²SCAN another route's start, with the reactants placed otherwise, lies 0.06 eV under this one's, so the barrier from there is that much higher.", "HSE06": 1.13, "HISS": 1.07, "LC-ωPBE": 0.99, "r²SCAN": 1.08, "r²SCAN+rVV10": 1.07, "RPBE": 1.25}, {"member": "a dangling bond on Si, backed by two Si and one Ge (a model of the Pb1 centre), at H109, 1.0 Å into the Si₀.₅Ge₀.₅ from interface 1, strained Si₀.₅Ge₀.₅(001) under SiO₂", "HSE06": 1.22, "HISS": 1.2, "LC-ωPBE": 1.19, "r²SCAN": 1.23, "r²SCAN+rVV10": 1.22, "RPBE": 1.33}, {"member": "a dangling bond on Si, backed by two Si and one Ge, at H110, 0.8 Å into the Si₀.₅Ge₀.₅ from interface 2, strained Si₀.₅Ge₀.₅(001) under SiO₂", "note": "In HSE06 and r²SCAN the H that is given off ends bonded to Si8, and not as a free atom.", "HSE06": 1.05, "HISS": 1.14, "LC-ωPBE": 1.13, "r²SCAN": 1.04, "r²SCAN+rVV10": 1.03, "RPBE": 1.02}], "agreement": {"margin": 0.05, "all methods": {"on_each_member's_sign": {"agree": 5, "disagree": 0}, "on_each_pair's_order": {"agree": 8, "disagree": 2}}, "HISS against HSE06": {"on_each_member's_sign": {"agree": 5, "disagree": 0}, "on_each_pair's_order": {"agree": 8, "disagree": 1, "too_close_to_tell": 1}, "mean_difference": 0.038, "mean_absolute_difference_as_percent_of_the_mean_size": 8.1, "mean_absolute_difference_in_changes_between_members_as_percent_of_their_mean_size": 24.9}, "LC-ωPBE against HSE06": {"on_each_member's_sign": {"agree": 5, "disagree": 0}, "on_each_pair's_order": {"agree": 8, "disagree": 1, "too_close_to_tell": 1}, "mean_difference": 0.056, "mean_absolute_difference_as_percent_of_the_mean_size": 14.4, "mean_absolute_difference_in_changes_between_members_as_percent_of_their_mean_size": 45.7}, "r²SCAN against HSE06": {"on_each_member's_sign": {"agree": 5, "disagree": 0}, "on_each_pair's_order": {"agree": 8, "disagree": 0, "too_close_to_tell": 2}, "mean_difference": -0.02, "mean_absolute_difference_as_percent_of_the_mean_size": 2.8, "mean_absolute_difference_in_changes_between_members_as_percent_of_their_mean_size": 7.7}, "r²SCAN+rVV10 against HSE06": {"on_each_member's_sign": {"agree": 5, "disagree": 0}, "on_each_pair's_order": {"agree": 8, "disagree": 0, "too_close_to_tell": 2}, "mean_difference": -0.024, "mean_absolute_difference_as_percent_of_the_mean_size": 3.2, "mean_absolute_difference_in_changes_between_members_as_percent_of_their_mean_size": 8.6}, "RPBE against HSE06": {"on_each_member's_sign": {"agree": 5, "disagree": 0}, "on_each_pair's_order": {"agree": 9, "disagree": 0, "too_close_to_tell": 1}, "mean_difference": 0.034, "mean_absolute_difference_as_percent_of_the_mean_size": 10.9, "mean_absolute_difference_in_changes_between_members_as_percent_of_their_mean_size": 28.1}}}, {"quantity": "the reverse barrier, in eV", "methods_and_checks": ["Plane-wave PAW DFT, with waves that fade out about a cutoff of 510 eV and end at 561, the one k-point (¼, ¼, ¼) and 0.01 eV of Gaussian smearing. A learned potential proposed each route, and r²SCAN and HSE06 each relaxed its ends and its elastic band, unless a member's note says otherwise. The other hybrids are single points on HSE06's path, and the other functionals on r²SCAN's. Each member has its own lowest route, so the partner atoms can differ, as well as what the series changes. A route has a start and an end. Each is this route's own local minimum, with the reactants or the products side by side, and their lowest form can lie well under it. A site alone was relaxed once from the clean stack's structure, with no search for lower forms. Against 10 measured activation energies of H₂'s reaction with dangling bonds and of the H's loss, with zero-point terms, HSE06 was 0.35 eV off on average (16% of their size). That missed our marks, but beat predicting no change between like cases. The others' mean misses were: HISS 0.36 eV (17%), r²SCAN 0.39 eV (18%). At the Si and Ge of a channel, its barriers counted from H₂ in the gas were on average 0.33 eV too low (21%), and its energies to free an H atom 0.48 eV too high (18%). Some of the measured barriers count from H₂ dissolved in the oxide, which could move that first error by 0.1 eV (6%) either way. Those are all in Si, SiGe, SiC or SiO₂, and no other material's, passivant's or step's energy was checked. On SiO₂ on strained Si₀.₅Ge₀.₅(001): The disorder of so small a cell leaves a built-in field of about 0.5 V/nm in the film, in HSE06, which shifts its levels with depth."], "members": [{"member": "a dangling bond on Si, backed by one Ge, one O and one Si, at H111, 0.7 Å into the Si₀.₅Ge₀.₅ from interface 2, strained Si₀.₅Ge₀.₅(001) under SiO₂", "note": "In HSE06 and r²SCAN the H that is given off ends bonded to Si12, and not as a free atom.", "HSE06": 0.6, "HISS": 0.72}, {"member": "a dangling bond on Si, backed by three O, at H113, 3.6 Å into the amorphous SiO₂ from interface 2, strained Si₀.₅Ge₀.₅(001) under SiO₂", "HSE06": 0.16, "HISS": 0.25, "LC-ωPBE": 0.27, "r²SCAN": 0.07, "r²SCAN+rVV10": 0.08, "RPBE": 0.0}, {"member": "a dangling bond on Si, backed by two Si and one Ge (a model of the Pb1 centre), at H109, 1.0 Å into the Si₀.₅Ge₀.₅ from interface 1, strained Si₀.₅Ge₀.₅(001) under SiO₂", "HSE06": 0.15, "HISS": 0.17, "LC-ωPBE": 0.2, "r²SCAN": 0.08, "r²SCAN+rVV10": 0.08, "RPBE": 0.19}], "agreement": {"margin": 0.05, "all methods": {"on_each_member's_sign": {"agree": 2, "disagree": 0, "too_close_to_tell": 1}, "on_each_pair's_order": {"agree": 2, "disagree": 1}}, "HISS against HSE06": {"on_each_member's_sign": {"agree": 3, "disagree": 0}, "on_each_pair's_order": {"agree": 2, "disagree": 0, "too_close_to_tell": 1}, "mean_difference": 0.0767, "mean_absolute_difference_as_percent_of_the_mean_size": 25.3, "mean_absolute_difference_in_changes_between_members_as_percent_of_their_mean_size": 22.2}, "LC-ωPBE against HSE06": {"on_each_member's_sign": {"agree": 2, "disagree": 0}, "on_each_pair's_order": {"agree": 0, "disagree": 0, "too_close_to_tell": 1}, "mean_difference": 0.08, "mean_absolute_difference_as_percent_of_the_mean_size": 51.6, "mean_absolute_difference_in_changes_between_members_as_percent_of_their_mean_size": null}, "r²SCAN against HSE06": {"on_each_member's_sign": {"agree": 2, "disagree": 0}, "on_each_pair's_order": {"agree": 0, "disagree": 0, "too_close_to_tell": 1}, "mean_difference": -0.08, "mean_absolute_difference_as_percent_of_the_mean_size": 51.6, "mean_absolute_difference_in_changes_between_members_as_percent_of_their_mean_size": null}, "r²SCAN+rVV10 against HSE06": {"on_each_member's_sign": {"agree": 2, "disagree": 0}, "on_each_pair's_order": {"agree": 0, "disagree": 0, "too_close_to_tell": 1}, "mean_difference": -0.075, "mean_absolute_difference_as_percent_of_the_mean_size": 48.4, "mean_absolute_difference_in_changes_between_members_as_percent_of_their_mean_size": null}, "RPBE against HSE06": {"on_each_member's_sign": {"agree": 1, "disagree": 0, "too_close_to_tell": 1}, "on_each_pair's_order": {"agree": 0, "disagree": 0, "too_close_to_tell": 1}, "mean_difference": -0.06, "mean_absolute_difference_as_percent_of_the_mean_size": 64.5, "mean_absolute_difference_in_changes_between_members_as_percent_of_their_mean_size": null}}}, {"quantity": "the reaction energy, in eV", "methods_and_checks": ["Plane-wave PAW DFT, with waves that fade out about a cutoff of 510 eV and end at 561, the one k-point (¼, ¼, ¼) and 0.01 eV of Gaussian smearing. A learned potential proposed each route, and r²SCAN and HSE06 each relaxed its ends and its elastic band, unless a member's note says otherwise. The other hybrids are single points on HSE06's path, and the other functionals on r²SCAN's. Each member has its own lowest route, so the partner atoms can differ, as well as what the series changes. A route has a start and an end. Each is this route's own local minimum, with the reactants or the products side by side, and their lowest form can lie well under it. A site alone was relaxed once from the clean stack's structure, with no search for lower forms. Against 10 measured activation energies of H₂'s reaction with dangling bonds and of the H's loss, with zero-point terms, HSE06 was 0.35 eV off on average (16% of their size). That missed our marks, but beat predicting no change between like cases. The others' mean misses were: HISS 0.36 eV (17%), r²SCAN 0.39 eV (18%). At the Si and Ge of a channel, its barriers counted from H₂ in the gas were on average 0.33 eV too low (21%), and its energies to free an H atom 0.48 eV too high (18%). Some of the measured barriers count from H₂ dissolved in the oxide, which could move that first error by 0.1 eV (6%) either way. Those are all in Si, SiGe, SiC or SiO₂, and no other material's, passivant's or step's energy was checked. On SiO₂ on strained Si₀.₅Ge₀.₅(001): The disorder of so small a cell leaves a built-in field of about 0.5 V/nm in the film, in HSE06, which shifts its levels with depth."], "members": [{"member": "a dangling bond on Si, backed by one Ge, one O and one Si, at H111, 0.7 Å into the Si₀.₅Ge₀.₅ from interface 2, strained Si₀.₅Ge₀.₅(001) under SiO₂", "note": "In HSE06 and r²SCAN the H that is given off ends bonded to Si12, and not as a free atom.", "HSE06": -0.15, "HISS": -0.11}, {"member": "a dangling bond on Si, backed by three O, at H113, 3.6 Å into the amorphous SiO₂ from interface 2, strained Si₀.₅Ge₀.₅(001) under SiO₂", "HSE06": 0.31, "HISS": 0.23, "LC-ωPBE": 0.25, "r²SCAN": 0.39, "r²SCAN+rVV10": 0.39, "RPBE": 0.55}, {"member": "a dangling bond on Si, backed by two Si and one Ge (a model of the Pb1 centre), at H109, 1.0 Å into the Si₀.₅Ge₀.₅ from interface 1, strained Si₀.₅Ge₀.₅(001) under SiO₂", "HSE06": 1.06, "HISS": 1.03, "LC-ωPBE": 0.99, "r²SCAN": 1.15, "r²SCAN+rVV10": 1.14, "RPBE": 1.14}], "agreement": {"margin": 0.05, "all methods": {"on_each_member's_sign": {"agree": 3, "disagree": 0}, "on_each_pair's_order": {"agree": 3, "disagree": 0}}, "HISS against HSE06": {"on_each_member's_sign": {"agree": 3, "disagree": 0}, "on_each_pair's_order": {"agree": 3, "disagree": 0}, "mean_difference": -0.0233, "mean_absolute_difference_as_percent_of_the_mean_size": 9.9, "mean_absolute_difference_in_changes_between_members_as_percent_of_their_mean_size": 9.9}, "LC-ωPBE against HSE06": {"on_each_member's_sign": {"agree": 2, "disagree": 0}, "on_each_pair's_order": {"agree": 1, "disagree": 0}, "mean_difference": -0.065, "mean_absolute_difference_as_percent_of_the_mean_size": 9.5, "mean_absolute_difference_in_changes_between_members_as_percent_of_their_mean_size": 1.3}, "r²SCAN against HSE06": {"on_each_member's_sign": {"agree": 2, "disagree": 0}, "on_each_pair's_order": {"agree": 1, "disagree": 0}, "mean_difference": 0.085, "mean_absolute_difference_as_percent_of_the_mean_size": 12.4, "mean_absolute_difference_in_changes_between_members_as_percent_of_their_mean_size": 1.3}, "r²SCAN+rVV10 against HSE06": {"on_each_member's_sign": {"agree": 2, "disagree": 0}, "on_each_pair's_order": {"agree": 1, "disagree": 0}, "mean_difference": 0.08, "mean_absolute_difference_as_percent_of_the_mean_size": 11.7, "mean_absolute_difference_in_changes_between_members_as_percent_of_their_mean_size": 0.0}, "RPBE against HSE06": {"on_each_member's_sign": {"agree": 2, "disagree": 0}, "on_each_pair's_order": {"agree": 1, "disagree": 0}, "mean_difference": 0.16, "mean_absolute_difference_as_percent_of_the_mean_size": 23.4, "mean_absolute_difference_in_changes_between_members_as_percent_of_their_mean_size": 21.3}}}, {"quantity": "the top's height over the separated reactants, with the site neutral, any molecule in the gas and any carrier at the band edge of Si₀.₅Ge₀.₅, in eV", "methods_and_checks": ["Plane-wave PAW DFT, with waves that fade out about a cutoff of 510 eV and end at 561, the one k-point (¼, ¼, ¼) and 0.01 eV of Gaussian smearing. A learned potential proposed each route, and r²SCAN and HSE06 each relaxed its ends and its elastic band, unless a member's note says otherwise. The other hybrids are single points on HSE06's path, and the other functionals on r²SCAN's. Each member has its own lowest route, so the partner atoms can differ, as well as what the series changes. A route has a start and an end. Each is this route's own local minimum, with the reactants or the products side by side, and their lowest form can lie well under it. A site alone was relaxed once from the clean stack's structure, with no search for lower forms. Against 10 measured activation energies of H₂'s reaction with dangling bonds and of the H's loss, with zero-point terms, HSE06 was 0.35 eV off on average (16% of their size). That missed our marks, but beat predicting no change between like cases. The others' mean misses were: HISS 0.36 eV (17%), r²SCAN 0.39 eV (18%). At the Si and Ge of a channel, its barriers counted from H₂ in the gas were on average 0.33 eV too low (21%), and its energies to free an H atom 0.48 eV too high (18%). Some of the measured barriers count from H₂ dissolved in the oxide, which could move that first error by 0.1 eV (6%) either way. Those are all in Si, SiGe, SiC or SiO₂, and no other material's, passivant's or step's energy was checked. On SiO₂ on strained Si₀.₅Ge₀.₅(001): The disorder of so small a cell leaves a built-in field of about 0.5 V/nm in the film, in HSE06, which shifts its levels with depth."], "members": [{"member": "a dangling bond on Si, backed by one Ge, one O and one Si, at H111, 0.7 Å into the Si₀.₅Ge₀.₅ from interface 2, strained Si₀.₅Ge₀.₅(001) under SiO₂", "note": "In HSE06 and r²SCAN the H that is given off ends bonded to Si12, and not as a free atom.", "HSE06": 1.04, "HISS": 1.17, "LC-ωPBE": 1.33, "r²SCAN": 0.92, "r²SCAN+rVV10": 0.82, "RPBE": 1.18}, {"member": "a dangling bond on Si, backed by three O, at H113, 3.6 Å into the amorphous SiO₂ from interface 2, strained Si₀.₅Ge₀.₅(001) under SiO₂", "HSE06": 0.48, "HISS": 0.48, "LC-ωPBE": 0.56, "r²SCAN": 0.44, "r²SCAN+rVV10": 0.37, "RPBE": 0.65}, {"member": "a dangling bond on Si, backed by two Si and one Ge (a centre of the Pb family), at H106, 0.9 Å into the Si₀.₅Ge₀.₅ from interface 1, strained Si₀.₅Ge₀.₅(001) under SiO₂", "note": "In HSE06 and r²SCAN the H that is given off ends bonded to Ge93, and not as a free atom. In r²SCAN another route's start, with the reactants placed otherwise, lies 0.06 eV under this one's, so the barrier from there is that much higher.", "HSE06": 1.25, "HISS": 1.16, "LC-ωPBE": 1.11, "r²SCAN": 1.21, "r²SCAN+rVV10": 1.11, "RPBE": 1.62}, {"member": "a dangling bond on Si, backed by two Si and one Ge (a model of the Pb1 centre), at H109, 1.0 Å into the Si₀.₅Ge₀.₅ from interface 1, strained Si₀.₅Ge₀.₅(001) under SiO₂", "HSE06": 1.39, "HISS": 1.32, "LC-ωPBE": 1.32, "r²SCAN": 1.34, "r²SCAN+rVV10": 1.24, "RPBE": 1.75}, {"member": "a dangling bond on Si, backed by two Si and one Ge, at H110, 0.8 Å into the Si₀.₅Ge₀.₅ from interface 2, strained Si₀.₅Ge₀.₅(001) under SiO₂", "note": "In HSE06 and r²SCAN the H that is given off ends bonded to Si8, and not as a free atom.", "HSE06": 1.36, "HISS": 1.41, "LC-ωPBE": 1.43, "r²SCAN": 1.3, "r²SCAN+rVV10": 1.2, "RPBE": 1.59}], "agreement": {"margin": 0.05, "all methods": {"on_each_member's_sign": {"agree": 5, "disagree": 0}, "on_each_pair's_order": {"agree": 6, "disagree": 2, "too_close_to_tell": 2}}, "HISS against HSE06": {"on_each_member's_sign": {"agree": 5, "disagree": 0}, "on_each_pair's_order": {"agree": 8, "disagree": 0, "too_close_to_tell": 2}, "mean_difference": 0.004, "mean_absolute_difference_as_percent_of_the_mean_size": 6.2, "mean_absolute_difference_in_changes_between_members_as_percent_of_their_mean_size": 26.2}, "LC-ωPBE against HSE06": {"on_each_member's_sign": {"agree": 5, "disagree": 0}, "on_each_pair's_order": {"agree": 7, "disagree": 1, "too_close_to_tell": 2}, "mean_difference": 0.046, "mean_absolute_difference_as_percent_of_the_mean_size": 11.8, "mean_absolute_difference_in_changes_between_members_as_percent_of_their_mean_size": 47.2}, "r²SCAN against HSE06": {"on_each_member's_sign": {"agree": 5, "disagree": 0}, "on_each_pair's_order": {"agree": 9, "disagree": 0, "too_close_to_tell": 1}, "mean_difference": -0.062, "mean_absolute_difference_as_percent_of_the_mean_size": 5.6, "mean_absolute_difference_in_changes_between_members_as_percent_of_their_mean_size": 8.4}, "r²SCAN+rVV10 against HSE06": {"on_each_member's_sign": {"agree": 5, "disagree": 0}, "on_each_pair's_order": {"agree": 9, "disagree": 0, "too_close_to_tell": 1}, "mean_difference": -0.156, "mean_absolute_difference_as_percent_of_the_mean_size": 14.1, "mean_absolute_difference_in_changes_between_members_as_percent_of_their_mean_size": 11.2}, "RPBE against HSE06": {"on_each_member's_sign": {"agree": 5, "disagree": 0}, "on_each_pair's_order": {"agree": 8, "disagree": 0, "too_close_to_tell": 2}, "mean_difference": 0.254, "mean_absolute_difference_as_percent_of_the_mean_size": 23.0, "mean_absolute_difference_in_changes_between_members_as_percent_of_their_mean_size": 30.4}}}, {"quantity": "the reaction energy between the separated reactants and products, in eV", "methods_and_checks": ["Plane-wave PAW DFT, with waves that fade out about a cutoff of 510 eV and end at 561, the one k-point (¼, ¼, ¼) and 0.01 eV of Gaussian smearing. A learned potential proposed each route, and r²SCAN and HSE06 each relaxed its ends and its elastic band, unless a member's note says otherwise. The other hybrids are single points on HSE06's path, and the other functionals on r²SCAN's. Each member has its own lowest route, so the partner atoms can differ, as well as what the series changes. A route has a start and an end. Each is this route's own local minimum, with the reactants or the products side by side, and their lowest form can lie well under it. A site alone was relaxed once from the clean stack's structure, with no search for lower forms. Against 10 measured activation energies of H₂'s reaction with dangling bonds and of the H's loss, with zero-point terms, HSE06 was 0.35 eV off on average (16% of their size). That missed our marks, but beat predicting no change between like cases. The others' mean misses were: HISS 0.36 eV (17%), r²SCAN 0.39 eV (18%). At the Si and Ge of a channel, its barriers counted from H₂ in the gas were on average 0.33 eV too low (21%), and its energies to free an H atom 0.48 eV too high (18%). Some of the measured barriers count from H₂ dissolved in the oxide, which could move that first error by 0.1 eV (6%) either way. Those are all in Si, SiGe, SiC or SiO₂, and no other material's, passivant's or step's energy was checked. On SiO₂ on strained Si₀.₅Ge₀.₅(001): The disorder of so small a cell leaves a built-in field of about 0.5 V/nm in the film, in HSE06, which shifts its levels with depth."], "members": [{"member": "a dangling bond on Si, backed by one Ge, one O and one Si, at H111, 0.7 Å into the Si₀.₅Ge₀.₅ from interface 2, strained Si₀.₅Ge₀.₅(001) under SiO₂", "note": "In HSE06 and r²SCAN the H that is given off ends bonded to Si12, and not as a free atom.", "HSE06": 1.21, "HISS": 1.14, "LC-ωPBE": 1.1, "r²SCAN": 1.32, "r²SCAN+rVV10": 1.29, "RPBE": 1.46}, {"member": "a dangling bond on Si, backed by three O, at H113, 3.6 Å into the amorphous SiO₂ from interface 2, strained Si₀.₅Ge₀.₅(001) under SiO₂", "HSE06": 0.3, "HISS": 0.22, "LC-ωPBE": 0.26, "r²SCAN": 0.44, "r²SCAN+rVV10": 0.42, "RPBE": 0.52}, {"member": "a dangling bond on Si, backed by two Si and one Ge (a centre of the Pb family), at H106, 0.9 Å into the Si₀.₅Ge₀.₅ from interface 1, strained Si₀.₅Ge₀.₅(001) under SiO₂", "note": "In HSE06 and r²SCAN the H that is given off ends bonded to Ge93, and not as a free atom. In r²SCAN another route's start, with the reactants placed otherwise, lies 0.06 eV under this one's, so the barrier from there is that much higher.", "HSE06": 1.11, "HISS": 1.03, "LC-ωPBE": 0.95, "r²SCAN": 1.25, "r²SCAN+rVV10": 1.22, "RPBE": 1.35}, {"member": "a dangling bond on Si, backed by two Si and one Ge (a model of the Pb1 centre), at H109, 1.0 Å into the Si₀.₅Ge₀.₅ from interface 1, strained Si₀.₅Ge₀.₅(001) under SiO₂", "HSE06": 1.21, "HISS": 1.14, "LC-ωPBE": 1.09, "r²SCAN": 1.34, "r²SCAN+rVV10": 1.32, "RPBE": 1.46}, {"member": "a dangling bond on Si, backed by two Si and one Ge, at H110, 0.8 Å into the Si₀.₅Ge₀.₅ from interface 2, strained Si₀.₅Ge₀.₅(001) under SiO₂", "note": "In HSE06 and r²SCAN the H that is given off ends bonded to Si8, and not as a free atom.", "HSE06": 1.16, "HISS": 1.08, "LC-ωPBE": 1.01, "r²SCAN": 1.27, "r²SCAN+rVV10": 1.24, "RPBE": 1.4}], "agreement": {"margin": 0.05, "all methods": {"on_each_member's_sign": {"agree": 5, "disagree": 0}, "on_each_pair's_order": {"agree": 6, "disagree": 0, "too_close_to_tell": 4}}, "HISS against HSE06": {"on_each_member's_sign": {"agree": 5, "disagree": 0}, "on_each_pair's_order": {"agree": 6, "disagree": 0, "too_close_to_tell": 4}, "mean_difference": -0.076, "mean_absolute_difference_as_percent_of_the_mean_size": 7.6, "mean_absolute_difference_in_changes_between_members_as_percent_of_their_mean_size": 1.6}, "LC-ωPBE against HSE06": {"on_each_member's_sign": {"agree": 5, "disagree": 0}, "on_each_pair's_order": {"agree": 6, "disagree": 0, "too_close_to_tell": 4}, "mean_difference": -0.116, "mean_absolute_difference_as_percent_of_the_mean_size": 11.6, "mean_absolute_difference_in_changes_between_members_as_percent_of_their_mean_size": 14.6}, "r²SCAN against HSE06": {"on_each_member's_sign": {"agree": 5, "disagree": 0}, "on_each_pair's_order": {"agree": 6, "disagree": 0, "too_close_to_tell": 4}, "mean_difference": 0.126, "mean_absolute_difference_as_percent_of_the_mean_size": 12.6, "mean_absolute_difference_in_changes_between_members_as_percent_of_their_mean_size": 4.7}, "r²SCAN+rVV10 against HSE06": {"on_each_member's_sign": {"agree": 5, "disagree": 0}, "on_each_pair's_order": {"agree": 6, "disagree": 0, "too_close_to_tell": 4}, "mean_difference": 0.1, "mean_absolute_difference_as_percent_of_the_mean_size": 10.0, "mean_absolute_difference_in_changes_between_members_as_percent_of_their_mean_size": 5.7}, "RPBE against HSE06": {"on_each_member's_sign": {"agree": 5, "disagree": 0}, "on_each_pair's_order": {"agree": 6, "disagree": 0, "too_close_to_tell": 4}, "mean_difference": 0.24, "mean_absolute_difference_as_percent_of_the_mean_size": 24.0, "mean_absolute_difference_in_changes_between_members_as_percent_of_their_mean_size": 3.6}}}]}